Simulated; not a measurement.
{"formula": "Mn2SiO5", "space_group": "Pnnm", "property": "orbital make-up of the electronic states", "method": {"name": "r²SCAN+U (U = 1.7 eV on Mn), with Löwdin's projections of the states", "program": "our DFT code", "known_error": "In our tests on eleven compounds of Cr to Ni, VASP's U, which acts on other orbitals than our DFT code's, gave the d states 1 to 9 points more of the valence edge, in one made the lowest empty state another band's, and moved the d states' centre up by up to 0.4 eV and the anion's p down by up to 0.6 in the five where those were compared, while another choice of orbitals often changes a share by 10 to 60% of itself."}, "notes": ["Our DFT code projects the states on free atoms' orbitals, made orthogonal by Löwdin's method, and our own script averages over energy, so counts and shares are approximate.", "A shell's centre is the mean energy of the middle 80% of its filled states, over all its element's atoms, and its marks are the means around their 10% and 90% points. Its count includes its share of the bonds, so a formally empty shell has one too.", "What a shell has below the lowest energy that is counted, as in the 2s bands of N, O and F, is left out, so its count can be short.", "Energies are from the valence-band top, and states are counted down to −12 eV. A shell may have gaps between its marks, so its centre is a mean and needn't be a level. Weight in a distant band can pull a mark far out, and the centre too.", "The U lowers the filled states of the shell that it acts on and raises the empty ones, so these figures depend on its size.", "The shares of the highest filled and the lowest empty state are means over any states that are degenerate with them. Those within 0.3 eV can differ, since a flatter band nearby can outweigh that state.", "The rest of the states lies in shells that aren't named, such as most elements' outer s, or in no orbital, as between the atoms. Most metals' empty p shells aren't projected on, so their neighbours' counts and shares take in part of that weight.", "The remaining notes are on the crystal's structure and ground state.", "In our tests on oxides, the gap in r²SCAN with a U missed measured ones by 0.5 eV on average, and was about as often too wide as too narrow.", "r²SCAN+U can choose the wrong magnetic order, or give one to a crystal that really has none."], "caution": "The crystal's structure or ground state is in some doubt; see the notes after the results.", "structure": {"cell": {"a": 8.061, "b": 8.356, "c": 5.78}, "sites": [["Mn", "4e", 0, 0, 0.2463], ["Mn", "4g", 0.3609, 0.1213, 0], ["Si", "4g", 0.257, 0.7505, 0], ["O", "4g", 0.1335, 0.0781, 0], ["O", "4g", 0.3627, 0.5802, 0], ["O", "4g", 0.403, 0.8887, 0], ["O", "8h", 0.1472, 0.7674, 0.2317]], "relaxed_in": "r²SCAN+U (U = 1.7 eV on Mn)", "starting_structure": "a calculated one from the Alexandria database"}, "values": {"filled_shells": {"Mn 3d": {"electrons_per_atom": 4.9, "centre_eV": -3.7, "lower_mark_eV": -6.1, "upper_mark_eV": -1.0}, "Si 3p": {"electrons_per_atom": 0.9, "centre_eV": -5.08, "lower_mark_eV": -6.8, "upper_mark_eV": -2.2}, "O 2p": {"electrons_per_atom": 5.1, "centre_eV": -3.74, "lower_mark_eV": -6.6, "upper_mark_eV": -1.2}}, "shares_within_0.3_eV_of_the_valence_band_top_percent": {"O 2p": 56, "Mn 3d": 40, "Si 3p": 1, "the rest": 4}, "shares_within_0.3_eV_of_the_conduction_band_bottom_percent": {"Mn 3d": 63, "O 2p": 28, "Si 3p": 1, "the rest": 8}, "shares_of_the_highest_filled_state_percent": {"O 2p": 56, "Mn 3d": 41, "Si 3p": 1, "the rest": 3}, "shares_of_the_lowest_empty_state_percent": {"Mn 3d": 63, "O 2p": 28, "Si 3p": 1, "the rest": 8}}, "ground_state": {"method": "r²SCAN+U", "program": "our DFT code", "energy_above_hull_meV_per_atom": 34, "magnetic_order": "antiferromagnetic", "kind_of_order_is_decided_in_this_method": false}, "notes_on_the_results": {"notes": ["The remaining notes are on the crystal's structure and ground state.", "The magnetic order is undecided, since the lowest states are too close to rank with confidence.", "The gap depends on the order: in r²SCAN+U and on the same k-points, another state, with a net moment of 2.0 μB per formula unit, has a gap that is 0.29 eV narrower.", "In its magnetic order, a distortion strains the crystal by up to 0.2% and shifts atoms by up to 0.01 Å, which is averaged out in the structure that is given.", "The electrons with a U may settle in several states, and this is the lowest that a search found in this cell."]}, "run_times": {"this_property": ["Our DFT code, r²SCAN+U single point with density of states (32 atoms, 45 k-points, 490-point k-mesh for the density of states, spin-polarised): 5.8 min on 16 vCPUs (AMD EPYC)."]}}